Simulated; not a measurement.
{"formula": "CrTaMoO6", "space_group": "C2/c", "property": "magnetic ground state among collinear orders", "method": {"name": "r²SCAN+U (U = 1 eV on Cr and 2.7 eV on Mo)", "program": "dft", "known_error": "On oxides and halides with a U in our tests, it told rightly whether a magnet has a net moment or is an antiferromagnet in 158 of 184, missed measured ordered moments by 0.3 μB on average, and gave an order to 10 of 11 that really have none. Its competing phases and elements may have used any of our builds. Put on one zero, their energies agreed within 0.13 meV per atom in nine of ten, but about one magnetic run in fifty ended in another state."}, "notes": ["The moments are spins alone, and a site's is that within a sphere whose radius is about 0.4 of its atom's shortest bond. That holds only a third to three quarters of a 4d or 5d ion's spin.", "The values with spin–orbit coupling rest on a further run, with no atom moved and the spins started along c. All the others leave it out.", "The gap in r²SCAN+U may be too narrow, but a U on Mo or W can also open a gap in a crystal that is really a metal.", "With a U, an order of the d orbitals can distort a crystal far more than it really does."], "caution": "Some of these results are doubtful; see the notes after them.", "structure": {"cell": {"a": 5.058, "b": 8.674, "c": 8.996, "beta": 90.98}, "sites": [["Cr", "4e", 0, 0.3325, 0.25], ["Ta", "4e", 0, 0.6632, 0.25], ["Mo", "4a", 0, 0, 0], ["O", "8f", 0.1604, 0.4977, 0.6311], ["O", "8f", 0.1624, 0.1654, 0.632], ["O", "8f", 0.1651, 0.1682, 0.1299]], "relaxed_in": "r²SCAN+U (U = 1 eV on Cr and 2.7 eV on Mo)", "starting_structure": "a calculated one from the Alexandria database"}, "values": {"magnetic_order": "ferromagnetic", "kind_of_order_is_decided_in_this_method": true, "net_moment_μB_per_formula_unit": 5.0, "magnetisation_T": 0.59, "site_moments_μB": {"Cr": 2.43, "Ta": 0.03, "Mo": 1.2}, "with_spin_orbit": {"sizes_of_spin_moments_μB": {"Cr": 2.43, "Mo": 1.2}, "net_spin_moment_μB_per_formula_unit": 5.0}, "without_it_on_the_same_k_points": {"sizes_of_spin_moments_μB": {"Cr": 2.43, "Mo": 1.2}, "net_spin_moment_μB_per_formula_unit": 5.0}, "list_of_orders": [{"order": "parallel spins", "energy_meV_per_magnetic_atom": 0}, {"order": "spins opposed in 1/3 of the Cr–Mo pairs at 3.67 Å and 2/3 of the Cr–Cr pairs at 5.36 Å", "energy_meV_per_magnetic_atom": 5.4}, {"order": "spins opposed in 1/3 of the Cr–Mo pairs at 3.67 Å and 1/3 of the Cr–Cr pairs at 5.36 Å", "energy_meV_per_magnetic_atom": 6.5}, {"order": "Cr opposed to Mo (spins opposed in all of the Cr–Mo pairs at 3.67 Å and none of the Cr–Cr pairs at 5.36 Å)", "energy_meV_per_magnetic_atom": 29}]}, "ground_state": {"method": "r²SCAN+U", "program": "dft", "energy_above_hull_meV_per_atom": 68}, "notes_on_the_results": {"notes": ["By their coarse meshes of k-points, the list's energies can be several meV off.", "The crystal's relaxation began in space group P-31c with 18 atoms in the primitive cell, and didn't keep that symmetry.", "This is the lowest state found from nine collinear starts. The list's distances and energies, per Cr or Mo atom, are from rougher runs with fewer k-points, on the structure to which parallel spins first relaxed. With the two compared states relaxed and with the full k-points, the best other state (spins opposed in 2/3 of the Cr–Mo pairs at 3.67 Å and 2/3 of Cr–Cr at 5.36 Å) lies 2.0 meV per Cr or Mo atom higher. The gap depends on the magnetic order: on the k-points of the final runs in r²SCAN+U, an order with opposed spins at +2.0 meV per Cr or Mo atom has a gap about 0.4 eV wider than the given order's. The list leaves out further states, from +10.6 up.", "Parallel spins gain 5.2 meV per Cr or Mo atom by a distortion that changes the crystal's symmetry, to which an opposed order led, and the comparison allows for that.", "The electrons with a U may settle in several states, and this is the lowest that a search found in this cell. The orbitals with a U have less symmetry than the starting structure, and the atoms were free to follow."]}}